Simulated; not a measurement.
{"formula": "CaAgIn", "space_group": "Pnma", "property": "relaxed structure and formation energy", "method": {"name": "r²SCAN", "program": "dft", "known_error": "On alloys and other crystals with few anions or none in our tests, it missed measured formation enthalpies by 0.05 eV per atom and volumes by 1.5% on average. Its competing phases and elements may have used any of our builds. Put on one zero, their energies agreed within 0.13 meV per atom in nine of ten, but about one magnetic run in fifty ended in another state."}, "notes": ["A learned potential took the relaxation's first steps, and DFT finished it. No distortion of lower symmetry was looked for, except any that an order of spins or orbitals brings, so the crystal may be unstable against one.", "The hull is built from a list of measured and predicted phases of these elements, in the same method. Most of those were relaxed by a learned potential and then loosely by DFT, which in a few left the potential's cell as it was.", "In our tests the cohesive energies of 22 transition metals missed by 0.4 eV per atom on average, and a compound carries its elements' errors in proportion.", "The states at the Fermi level are averaged over about 0.1 eV.", "The formation energy is relative to fcc Ca, fcc Ag and tetragonal In.", "Our list of phases has no other structure of this formula, so none was compared."], "structure": {"cell": {"a": 7.427, "b": 4.68, "c": 8.475}, "sites": [["Ca", "4c", 0.0242, 0.25, 0.1862], ["Ag", "4c", 0.2761, 0.25, 0.8781], ["In", "4c", 0.159, 0.25, 0.5609]], "relaxed_in": "r²SCAN", "before_relaxation": {"source": "a calculated one from the Open Quantum Materials Database", "space_group": "Pnma", "cell": {"a": 7.328, "b": 4.693, "c": 8.545}, "sites": [["Ca", "4c", 0.023, 0.25, 0.188], ["Ag", "4c", 0.2717, 0.25, 0.8801], ["In", "4c", 0.1627, 0.25, 0.5623]]}}, "values": {"formation_energy_eV_per_atom": -0.457, "energy_above_hull_meV_per_atom": 0, "cohesive_energy_eV_per_atom": 2.91, "band_gap_eV": 0.0, "states_at_fermi_level_per_eV_per_atom": 0.37, "unenhanced_sommerfeld_coefficient_mJ_per_K2_per_mol_of_atoms": 0.87, "density_g_per_cm3": 5.93, "volume_Å3_per_atom": 24.55, "magnetic_order": "none", "dimensions_of_bonding": 3, "is_polar": false, "nearest_neighbours_Å": {"Ag–In": 2.83, "Ca–Ag": 3.21}, "neighbours": {"Ca": "5 Ag (3 at 3.21 and 2 at 3.28 Å), 6 In at 3.33 to 3.48 Å and 4 Ca (2 at 3.87 and 2 at 3.94 Å)", "Ag": "4 In (1 at 2.83, 2 at 2.85 and 1 at 2.89 Å) and 5 Ca (3 at 3.21 and 2 at 3.28 Å)", "In": "4 Ag (1 at 2.83, 2 at 2.85 and 1 at 2.89 Å), 6 Ca at 3.33 to 3.48 Å and 2 In at 3.48 Å [distorted cuboctahedron]"}, "lowest_mixture_of_other_formulas": [{"formula": "Ca3Ag2In4", "space_group": "C2/m", "share_of_atoms": 0.652, "formation_energy_eV_per_atom": -0.499, "structure_is_from": "Alexandria"}, {"formula": "Ca2Ag2In", "space_group": "C2/c", "share_of_atoms": 0.217, "formation_energy_eV_per_atom": -0.416, "structure_is_by_analogy": true}, {"formula": "Ca2Ag7", "space_group": "Cmcm", "share_of_atoms": 0.13, "formation_energy_eV_per_atom": -0.218, "structure_is_from": "the Materials Project"}], "energy_above_that_mixture_meV_per_atom": -12}, "notes_on_the_results": {"notes": ["The relaxed crystal is itself among the listed phases, one built by analogy with a form of CaAuIn.", "No lower state came from starting with parallel or opposed spins."]}, "run_times": {"relaxation_and_ground_state": ["The learned potential PET-MAD, first guess at the structure, which DFT may not use (12 atoms): 13 s on 4 vCPUs (Intel Xeon).", "r²SCAN single point, 8 runs (12 atoms): from 13 s (120 k-points, light settings) to 44 s (120 k-points, spin-polarised, light settings) on 4 vCPUs (Intel Xeon), summing to 3.5 min.", "r²SCAN single point, 4 runs: from 9 s (12 atoms, 320 k-points) to 41 s (24 atoms, 64 k-points, spin-polarised, light settings) on 16 vCPUs, summing to 93 s.", "r²SCAN relaxation (12 atoms, 144 k-points, 7 steps): 15 s on 16 vCPUs (AMD EPYC).", "r²SCAN single point with band energies (12 atoms, 168 k-points, bands at 160 k-points): 23 s on 16 vCPUs (Intel Xeon).", "Together these used 50 vCPU-minutes."]}}